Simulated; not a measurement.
{"formula": "Hf7TiO16", "space_group": "P1", "property": "Seebeck coefficient against doping and temperature", "of": {"carriers": "holes"}, "method": {"name": "Boltzmann equation at a constant relaxation time, on r²SCAN's bands with spin–orbit coupling", "program": "The DFT code and BoltzTraP2 26.3.1"}, "notes": ["BoltzTraP2 interpolated the bands from 154 k-points that symmetry leaves distinct, and misses further points near the edges by about 2 meV.", "Each mass is that of one parabolic band with as many holes and the same conductivity or Seebeck coefficient.", "The values without an axis are for grains of all orientations side by side. In so low a symmetry the axes are the conductivity's principal ones, which are found anew at each doping and temperature.", "While one sign of carrier conducts, the coefficient depends on how the relaxation time changes with energy, and not on its length. The second set of values has scattering in proportion to the density of states, which in doped crystals missed measurements by more, nearly always falling short, and sometimes had the wrong sign.", "Doping only moves the Fermi level in the static crystal's bands, which is crude at 10²¹ per cm³. Phonon drag and polarons are left out, and whether the crystal can be so doped or so heated isn't calculated.", "The remaining notes are on the crystal's structure and ground state.", "In a wide-gap oxide of Ti, V, Nb, Ta, Mo or W, the gap in r²SCAN is typically 0 to 15% below the measured edge of absorption, by our tests."], "caution": "Some of these results are doubtful; see the notes after them.", "structure": {"cell": {"a": 7.06, "b": 7.124, "c": 7.235, "alpha": 118.87, "beta": 119.17, "gamma": 90.49}, "sites": [["Hf", "1a", 0, 0, 0], ["Hf", "1a", 0.0075, 0.5163, 0.0634], ["Hf", "1a", 0.0269, 0.5351, 0.5632], ["Hf", "1a", 0.4781, 0.4805, 0.4979], ["Hf", "1a", 0.4913, 0.5043, 0.9958], ["Hf", "1a", 0.5164, 0.0303, 0.5565], ["Hf", "1a", 0.9709, 0.9864, 0.4948], ["Ti", "1a", 0.5167, 0.0335, 0.071], ["O", "1a", 0.0901, 0.3517, 0.2545], ["O", "1a", 0.1578, 0.5201, 0.8902], ["O", "1a", 0.1704, 0.915, 0.8098], ["O", "1a", 0.2937, 0.1664, 0.6597], ["O", "1a", 0.3516, 0.706, 0.3921], ["O", "1a", 0.3646, 0.1249, 0.3001], ["O", "1a", 0.3793, 0.6273, 0.7487], ["O", "1a", 0.4819, 0.3355, 0.1593], ["O", "1a", 0.5891, 0.8594, 0.2433], ["O", "1a", 0.6491, 0.0246, 0.9026], ["O", "1a", 0.6568, 0.4096, 0.7998], ["O", "1a", 0.8001, 0.6686, 0.6678], ["O", "1a", 0.8363, 0.2129, 0.3938], ["O", "1a", 0.8638, 0.6293, 0.3029], ["O", "1a", 0.8755, 0.1294, 0.7555], ["O", "1a", 0.9851, 0.8443, 0.1669]], "relaxed_in": "r²SCAN", "starting_structure": "an ordered model of a disordered alloy, made by putting other elements into a structure from the Materials Project or the Crystallography Open Database and relaxing it with the learned potential PET-OMat"}, "values": {"net_doping_per_cm3": [1e+18, 1e+19, 1e+20, 1e+21], "seebeck_coefficient_microvolt_per_K": {"300 K": [624, 427, 242, 111], "600 K": [750, 552, 356, 177], "900 K": [806, 607, 410, 218]}, "seebeck_coefficient_with_scattering_by_density_of_states_microvolt_per_K": {"300 K": [536, 339, 152, 23], "600 K": [650, 452, 257, 85], "900 K": [720, 522, 325, 138]}, "seebeck_coefficient_by_axis_microvolt_per_K": {"best conducting": {"300 K": [624, 427, 242, 112], "600 K": [748, 550, 354, 173], "900 K": [798, 600, 402, 209]}, "second": {"300 K": [620, 423, 236, 103], "600 K": [736, 538, 342, 161], "900 K": [796, 598, 401, 211]}, "third": {"300 K": [629, 432, 247, 124], "600 K": [781, 583, 388, 215], "900 K": [844, 646, 449, 256]}}, "conductivity_over_relaxation_time_1e18_per_ohm_m_s": {"300 K": [0.013, 0.13, 1.2, 9.6], "600 K": [0.0086, 0.086, 0.84, 7.2], "900 K": [0.006, 0.06, 0.59, 5.3]}, "conductivity_over_relaxation_time_by_axis_1e18_per_ohm_m_s": {"best conducting": {"300 K": [0.024, 0.24, 2.3, 18], "600 K": [0.016, 0.16, 1.6, 14], "900 K": [0.011, 0.11, 1.1, 9.8]}, "second": {"300 K": [0.0095, 0.095, 0.91, 6.8], "600 K": [0.006, 0.059, 0.58, 4.8], "900 K": [0.0039, 0.039, 0.38, 3.4]}, "third": {"300 K": [0.0046, 0.046, 0.45, 3.6], "600 K": [0.0036, 0.036, 0.35, 3.2], "900 K": [0.003, 0.03, 0.29, 2.8]}}, "fermi_level_below_the_valence_band_top_eV": {"300 K": [-0.12, -0.06, 0.01, 0.1], "600 K": [-0.32, -0.2, -0.08, 0.06], "900 K": [-0.55, -0.37, -0.19, 0.0]}, "conductivity_mass_in_electron_masses": {"300 K": [2.2, 2.2, 2.3, 2.9], "600 K": [3.3, 3.3, 3.4, 3.9], "900 K": [4.7, 4.7, 4.8, 5.3]}, "seebeck_mass_in_electron_masses": {"300 K": [2.7, 2.8, 2.9, 4.1], "600 K": [3.6, 3.6, 3.7, 3.9], "900 K": [3.7, 3.7, 3.7, 3.7]}, "highest_power_factor_over_relaxation_time_1e10_W_per_m_K2_s": {"300 K": 12, "600 K": 22, "900 K": 25}, "doping_at_that_power_factor_per_cm3": {"300 K": 1e+21, "600 K": 1e+21, "900 K": 1e+21}, "seebeck_coefficient_at_that_power_factor_microvolt_per_K": {"300 K": 111, "600 K": 177, "900 K": 218}, "gap_of_these_bands_eV": 3.45}, "ground_state": {"method": "r²SCAN", "program": "dft", "energy_above_hull_meV_per_atom": 38, "magnetic_order": "none"}, "notes_on_the_results": {"notes": ["The bands have a gap of 3.45 eV, against a gap of 3.46 eV without spin–orbit coupling.", "Within 0.3 eV of their top, the valence bands have maxima at Γ (one valley), at Γ (one valley, 0.07 eV lower), at Γ (one valley, 0.15 eV lower) and at a point near k = (0.42, 0.37, −0.39) (2 valleys, 0.20 eV lower). Here k is in the reciprocal axes of the conventional cell. Valleys with a barrier of under 15 meV between them count as one.", "The highest power factor is sought among the dopings of 10¹⁷ to 10²¹ per cm³ that give the coefficient the carriers' own sign, and leave the Fermi level within 0.5 eV of the gap. At 300, 600 and 900 K it is still rising at one of those limits."], "on_the_method": {"known_error": "In our only tests with gaps over 1 eV in r²SCAN, on three oxides and TiCoSb, whose gaps reach 2.2 eV, it fell short of all 14 measured coefficients, typically by a third."}}, "run_times": {"this_property": ["r²SCAN+SOC single point with band energies, 2 runs (24 atoms, 48 k-points): 1.9 min (bands at 76 k-points) and 3.0 min (bands at 114 k-points) on 16 vCPUs (AMD EPYC).", "BoltzTraP2, band interpolation and Boltzmann transport (24 atoms, 30 bands, 154 irreducible k-points): 9 s on 4 vCPUs (AMD EPYC).", "BoltzTraP2, band interpolation and search for valleys (24 atoms, 30 bands, 154 irreducible k-points): 2 s on 4 vCPUs (AMD EPYC).", "Together these used 78 vCPU-minutes."]}}